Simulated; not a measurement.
{"formula": "BaSrSn", "space_group": "F-43m", "property": "band gap under pressure", "method": {"name": "r²SCAN, from cells of slightly less and more volume with the shape and atoms relaxed, at 0 K", "program": "dft", "known_error": "In our tests of r²SCAN on nine mostly stiff crystals without moments, the gap's dE/d ln V was on average 1.0 eV from the measured one and its dE/dP 7 meV per GPa, though a soft crystal's error per GPa can be many times that."}, "notes": ["The slopes leave out spin–orbit coupling, which can change them."], "caution": "The crystal's structure or ground state is in some doubt; see the notes after the results.", "structure": {"cell": {"a": 8.234}, "sites": [["Ba", "4a", 0, 0, 0], ["Sr", "4b", 0.5, 0.5, 0.5], ["Sn", "4c", 0.25, 0.25, 0.25]], "relaxed_in": "r²SCAN", "starting_structure": "a calculated one from the Open Quantum Materials Database"}, "values": {"gap_slope_with_pressure_meV_per_GPa": -50.7, "gap_slope_with_log_volume_eV": 1.21, "least_direct_gap_slope_with_log_volume_eV": 1.21, "hydrostatic_bulk_modulus_GPa": 23.9}, "ground_state": {"method": "r²SCAN", "program": "dft", "energy_above_hull_meV_per_atom": 68, "band_gap_eV": 0.52, "band_gap_with_spin_orbit_eV": 0.48, "magnetic_order": "none"}, "notes_on_the_results": {"notes": ["With 2% less and more volume (steps of 0.02 in ln V), and the shape and atoms relaxed, the pressure changes by +0.50 and −0.46 GPa, which is a bulk modulus of 23.9 GPa.", "The r²SCAN gap changes by −25 meV when squeezed and by +24 meV when stretched, so dE/d ln V is 1.21 eV and dE/dP is −50.7 meV per GPa.", "The gap stays direct, so the least direct gap has nearly the same slope.", "The remaining notes are on the crystal's structure and ground state.", "The crystal lies 68 meV per atom above another structure of this formula, one built by analogy with a form of BaCaSn, in space group Pnma.", "At its size, the gap in r²SCAN is typically 20 to 40% too narrow, by our tests, and can be under half the real one."]}, "run_times": {"this_property": ["r²SCAN relaxation in a fixed cell, 3 runs (3 atoms, 7×7×7 k-mesh, 1 step): 11 to 12 s each on 4 vCPUs (Intel Xeon), summing to 34 s.", "r²SCAN single point with band energies, 3 runs (3 atoms, 6×6×6 k-mesh, bands at 23 k-points): 10 to 11 s each on 4 vCPUs (Intel Xeon), summing to 31 s.", "Together these used 4.3 vCPU-minutes."]}}